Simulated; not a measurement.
{"formula": "LaInWO6", "space_group": "P-31c", "property": "Seebeck coefficient against doping and temperature", "of": {"carriers": "holes"}, "method": {"name": "Boltzmann equation at a constant relaxation time, on HSE06's bands with spin–orbit coupling, as our own script fitted them to its levels and r²SCAN's", "program": "The DFT code and BoltzTraP2 26.3.1", "known_error": "In our only tests with gaps over 1 eV in r²SCAN, on three oxides and TiCoSb, whose gaps reach 2.2 eV, it fell short of all 14 measured coefficients, typically by a third. Our checks add no k-points between the lines that a note describes, so a value can occasionally be off by several times what they show, above all where many bands cross near an edge, as in a supercell."}, "notes": ["Each mass is that of one parabolic band with as many holes and the same conductivity or Seebeck coefficient.", "The values without an axis are for grains of all orientations side by side.", "While one sign of carrier conducts, the coefficient depends on how the relaxation time changes with energy, and not on its length. The second set of values has scattering in proportion to the density of states, which in doped crystals missed measurements by more, nearly always falling short, and sometimes had the wrong sign.", "Doping only moves the Fermi level in the static crystal's bands, which is crude at 10²¹ per cm³. Phonon drag and polarons are left out, and whether the crystal can be so doped or so heated isn't calculated.", "The remaining notes are on the crystal's structure and ground state.", "In a wide-gap oxide of Ti, V, Nb, Ta, Mo or W, the gap in r²SCAN is typically 0 to 15% below the measured edge of absorption, by our tests."], "caution": "Some of these results are doubtful; see the notes after them.", "values": {"net_doping_per_cm3": [1e+18, 1e+19, 1e+20, 1e+21], "seebeck_coefficient_microvolt_per_K": {"300 K": [753, 555, 359, 176], "600 K": [846, 648, 450, 255], "900 K": [890, 692, 493, 296]}, "seebeck_coefficient_with_scattering_by_density_of_states_microvolt_per_K": {"300 K": [665, 467, 271, 94], "600 K": [787, 588, 391, 202], "900 K": [860, 662, 464, 272]}, "seebeck_coefficient_by_axis_microvolt_per_K": {"a": {"300 K": [759, 561, 364, 180], "600 K": [852, 653, 455, 260], "900 K": [894, 695, 497, 300]}, "c": {"300 K": [745, 547, 351, 170], "600 K": [838, 640, 442, 247], "900 K": [null, null, null, null]}}, "conductivity_over_relaxation_time_1e18_per_ohm_m_s": {"300 K": [0.0054, 0.054, 0.53, 4.5], "600 K": [0.003, 0.03, 0.3, 2.8], "900 K": [0.0023, 0.023, 0.22, 2.2]}, "conductivity_over_relaxation_time_by_axis_1e18_per_ohm_m_s": {"a": {"300 K": [0.0046, 0.046, 0.45, 3.9], "600 K": [0.0027, 0.027, 0.27, 2.5], "900 K": [0.0021, 0.021, 0.21, 2.0]}, "c": {"300 K": [0.007, 0.07, 0.68, 5.6], "600 K": [0.0037, 0.037, 0.36, 3.4], "900 K": [null, null, null, null]}}, "fermi_level_below_the_valence_band_top_eV": {"300 K": [-0.16, -0.1, -0.04, 0.02], "600 K": [-0.4, -0.28, -0.16, -0.04], "900 K": [-0.65, -0.48, -0.3, -0.11]}, "conductivity_mass_in_electron_masses": {"300 K": [5.2, 5.2, 5.3, 6.3], "600 K": [9.4, 9.4, 9.4, 10], "900 K": [12, 12, 13, 13]}, "seebeck_mass_in_electron_masses": {"300 K": [7.5, 7.5, 7.5, 7.8], "600 K": [7.7, 7.7, 7.7, 7.6], "900 K": [7.2, 7.2, 7.2, 7.1]}, "highest_power_factor_over_relaxation_time_1e10_W_per_m_K2_s": {"300 K": 14, "600 K": 18, "900 K": 19}, "doping_at_that_power_factor_per_cm3": {"300 K": 1e+21, "600 K": 1e+21, "900 K": 1e+21}, "seebeck_coefficient_at_that_power_factor_microvolt_per_K": {"300 K": 176, "600 K": 255, "900 K": 296}, "gap_of_these_bands_eV": 4.11}, "structure": {"cell": {"a": 5.408, "c": 10.158}, "sites": [["La", "2b", 0, 0, 0], ["In", "2c", "1/3", "2/3", 0.25], ["W", "2d", "2/3", "1/3", 0.25], ["O", "12i", 0.0318, 0.3835, 0.6419]], "relaxed_in": "r²SCAN", "starting_structure": "a calculated one from the Alexandria database"}, "ground_state": {"method": "r²SCAN", "program": "dft", "energy_above_hull_meV_per_atom": 97, "magnetic_order": "none"}, "notes_on_the_results": {"notes": ["The holes are so heavy that they may hop rather than move in bands, which the calculation assumes.", "The bands are r²SCAN's, corrected by a fit to HSE06's own levels at 36 k-points. Near the edges the fit misses a point that is left out of it by about 2 meV, on average.", "The bands have a gap of 4.11 eV. HSE06 places f bands only roughly, so these results would be unreliable if the narrow f bands of La lay near a band edge, which this calculation doesn't tell.", "Within 0.3 eV of their top, the valence bands have maxima at H (2 valleys), at Γ (one valley, 0.04 eV lower), at Γ (one valley, 0.07 eV lower), at A (one valley, 0.13 eV lower) and further off at other points. Valleys with a barrier of under 15 meV between them count as one. Where two bands cross, the interpolation can make the crossing look like a valley.", "The sums count the calculated bands' states within 1.2 eV of the band edges, with BoltzTraP2's limit on the Fermi function's argument (fd._FD_XMAX) set to 60. For the second set, our script finds the mean squared velocity at each energy in bins of 0.005 meV, on up to eight randomly shifted k-meshes.", "BoltzTraP2 interpolated the bands from 205 k-points that symmetry leaves distinct, and misses further points near the edges by about 1 meV. The crystal's lattice planes lie up to 10.2 Å apart, so each k-point near a band edge was put on a line of 16 across the zone, at right angles to those planes. As a check, the sums were repeated with lines of half as many, and with a Fourier series that is smoother from one line to the next, each time with other random shifts. That changes the given tables of Seebeck coefficients and conductivities by 4% or less, with a coefficient's size taken as at least 86 μV/K and at most 500. Any that it changes by over 5%, or doesn't give, is null, as is an axis's coefficient wherever its conductivity is. So is any mass or power factor that rests on one, or itself changes by over 10%, or whose best doping isn't settled.", "The highest power factor is sought among the dopings of 10¹⁷ to 10²¹ per cm³ that give the coefficient the carriers' own sign, and leave the Fermi level within 0.5 eV of the gap. At 300, 600 and 900 K it is still rising at one of those limits."]}, "run_times": {"this_property": ["r²SCAN+SOC single point with band energies, 4 runs (18 atoms, 48 k-points): from 11 s (bands at 11 k-points) to 52 s (bands at 65 k-points) on 16 vCPUs (Intel Xeon), summing to 1.7 min.", "Gaussian-process model of a hybrid's correction to the bands, 3 runs: 1 to 2 s each on 4 vCPUs (AMD EPYC), summing to 5 s.", "HSE06+SOC single point with band energies, 3 runs (18 atoms, 18 k-points, light settings): from 4.1 min (bands at 12 k-points) to 4.9 min (bands at 9 k-points) on 16 vCPUs (Intel Xeon), summing to 13 min.", "r²SCAN+SOC single point with band energies, 2 runs (18 atoms, 48 k-points): 51 s (bands at 73 k-points) and 1.8 min (bands at 74 k-points) on 16 vCPUs (Intel Xeon).", "BoltzTraP2, band interpolation and Boltzmann transport, 3 runs (18 atoms, 22 bands): from 21 s to 25 s (both of those: 205 irreducible k-points) on 4 vCPUs (AMD EPYC), summing to 67 s.", "BoltzTraP2, band interpolation and search for valleys (18 atoms, 22 bands, 64 irreducible k-points): 2 s on 4 vCPUs (AMD EPYC).", "Together these used 4.7 vCPU-hours."]}}